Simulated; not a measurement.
{"formula": "KCoAu3(CN)6", "space_group": "P312", "property": "band gap", "method": {"name": "HSE06, without phonons or spin–orbit coupling, but for the values that name the coupling", "program": "dft", "known_error": "In our tests on 44 magnetic insulators of 3d metals, HSE06 missed the measured gap, mostly an edge of absorption, by 0.7 eV on average, and was usually too wide."}, "notes": ["HSE06 can open a false gap in a magnetic chalcogenide, pnictide or intermetallic compound of V, Cr, Fe, Co or Ni that is really a metal, or make a real gap far too wide: in one of our tests three times the measured one.", "Excitations within a partly filled d shell can absorb light far below this gap.", "That is with the moments along c, and is only an estimate, since a magnet's band edges may be other states in the two methods.", "The remaining notes are on the crystal's structure and ground state.", "r²SCAN can choose the wrong magnetic order, or give one to a crystal that really has none.", "r²SCAN puts the magnetic metals Cr, Fe and Co too low in energy beside many of their compounds, so this crystal's energy above the hull may be too high."], "caution": "The crystal's structure or ground state is in some doubt; see the notes after the results.", "values": {"band_gap_eV": 2.86, "gap_type": "direct", "valence_top_at": "Γ", "conduction_bottom_at": "Γ", "least_direct_gap_eV": 2.86, "band_gap_with_spin_orbit_eV": 2.78}, "structure": {"cell": {"a": 6.822, "c": 7.734}, "sites": [["K", "1a", 0, 0, 0], ["Co", "1c", "1/3", "2/3", 0], ["Au", "3k", 0.8288, 0.1712, 0.5], ["C", "6l", 0.3401, 0.0128, 0.7147], ["N", "6l", 0.0855, 0.4203, 0.8388]], "relaxed_in": "r²SCAN", "starting_structure": "a measured one from the Crystallography Open Database"}, "ground_state": {"method": "r²SCAN", "program": "dft", "energy_above_hull_meV_per_atom": 235, "band_gap_eV": 1.39, "band_gap_with_spin_orbit_eV": 1.31, "magnetic_order": "ferromagnetic", "kind_of_order_is_decided_in_this_method": false}, "notes_on_the_results": {"notes": ["Both edges belong to the majority spin.", "The gap with spin–orbit coupling is HSE06's, less the 0.08 eV that the coupling takes from the gap in r²SCAN on this structure.", "The remaining notes are on the crystal's structure and ground state.", "The magnetic order is undecided, since the lowest states are too close to rank with confidence."]}, "run_times": {"this_property": ["HSE06 single point with band energies (17 atoms, 3×3×3 k-mesh, bands at 4 k-points, spin-polarised): 71 s on 16 vCPUs (AMD EPYC)."]}}